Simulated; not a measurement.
{"formula": "AgInTe2", "space_group": "I-42d", "property": "point defect", "of": {"defect": "Sn on In's site"}, "method": {"name": "r²SCAN+rVV10 supercell at one k-point, searched from several starting structures in PBEsol, corrected for its size, and set against HSE06's band edges", "program": "VASP 6.6.1, with our DFT code for the band edges and the permittivity, and pydefect 0.10.1 for the correction", "known_error": "Twenty donors' levels were 0.15 eV from measured ones on average, but the seven deeper than 0.1 eV were 0.4 off and the worst 1.4; formation energies were 0.5 eV off for Schottky and Frenkel pairs, nearly all in halides, and a like calculation of neutral oxygen vacancies was 0.8 eV off."}, "notes": ["Charges from +1 to −1 were calculated, in a supercell of 48 atoms whose images lie 12.1 Å apart. There, at one mean-value k-point, away from Γ, VASP relaxed nine defect structures with PBEsol, and then, with r²SCAN+rVV10, the best at each charge that the defect held. A relaxation stops, often at its first step in the second functional, once it is predicted to gain under 4 meV more in the first or 8 meV in the second, and that gain is counted. One that runs out of steps may have up to 50 meV left. The size correction (after Kumagai and Oba) uses a static permittivity of 11.9 to 12.6 by axis.", "Only the nearest neighbours are listed, so longer bonds may be left out.", "The remaining notes are on the crystal's structure and ground state.", "r²SCAN+rVV10 puts Cu's and Ag's filled d levels too high, so such a compound's gap is typically 0.6 to 1.1 eV too narrow, and can close.", "With spin–orbit coupling a gap in r²SCAN+rVV10 is usually too narrow, so it needn't be nearer the real one than the gap without."], "caution": "Some of these results are doubtful; see the notes after them.", "values": {"host_band_gap_eV": 0.99, "stable_charges": [1, 0], "transition_levels": [{"charges": "+1/0", "above_valence_band_eV": 0.79, "below_conduction_band_eV": 0.2}], "formation_energy_with_fermi_level_at_valence_band_top_eV": {"+1": 0.01, "0": 0.8, "-1": 1.92}, "formation_energy_with_fermi_level_in_mid_gap_eV": 0.51, "growth_for_these_energies": {"favours_the_defect": "most", "chemical_potentials_from_elements_at_0_K_eV": {"Sn": -0.3, "In": -0.77}, "in_equilibrium_with": ["solid AgSnTe₂ (structure by analogy)"]}, "unpaired_electrons": {"+1": 0, "0": 1}, "capture_of_a_carrier": {"charge_before": 0, "captures": "hole", "zero_phonon_line_eV": 0.79, "relaxation_energy_eV": 0.19, "mean_phonon_energy_meV": 14, "huang_rhys_factor": 13.5, "classical_barrier_to_nonradiative_capture_eV": 0.46, "emission_peak_if_radiative_eV": 0.6, "emission_width_at_300_K_eV": 0.24}}, "structure": {"cell": {"a": 6.476, "c": 12.758}, "sites": [["Ag", "4a", 0, 0, 0], ["In", "4b", 0, 0, 0.5], ["Te", "8d", 0.2457, 0.25, 0.125]], "relaxed_in": "r²SCAN+rVV10", "starting_structure": "a measured one from the Crystallography Open Database"}, "ground_state": {"method": "r²SCAN+rVV10", "program": "our DFT code", "energy_above_hull_meV_per_atom": 0, "magnetic_order": "none"}, "notes_on_the_results": {"notes": ["Aligned by the mean electrostatic potential, HSE06's valence-band top lies 0.27 eV below r²SCAN+rVV10's, and its conduction-band bottom 0.18 eV above r²SCAN+rVV10's, whose gap is 0.54 eV with the supercell's settings. These values leave out spin–orbit coupling, which narrows the ground state's gap by 0.19 eV. Unless it is said below, a deep level stays put while those edges move, so its depth changes by that edge's shift.", "No negative state was found to be stable in the gap (though the crossing (0/−1) lies only 0.12 eV inside the conduction band).", "At a charge of +1, it has 4 Te at 2.80 Å, where In had 4 Te at 2.81 Å. At a charge of 0, with one unpaired electron and 79% of the atoms' spin on one Sn and four Te, it has 4 Te at 2.91 Å, where In had 4 Te at 2.81 Å.", "At a charge of 0 the defect can capture a hole from the valence-band top, which frees 0.79 eV. The atoms then move, by 3.6 amu^½ Å in mass-weighted distance, and give 0.19 eV to phonons, so the emission peaks at 0.60 eV. Of that relaxation, 0.03 eV is the correction for the cell's size, mostly for the ions' polarisation beyond it. The motion and its forces are only those within the cell. By the forces that set off that motion, the phonons' mean energy is 14 meV, and so the Huang–Rhys factor is 14. That makes the band 0.12 eV wide at half its height in the cold, and 0.24 eV at 300 K. The two states' parabolas cross 0.46 eV up, which is the classical barrier to capture without light. Any error in HSE06's gap passes into these energies. Stiff modes rule the phonons' mean energy, so the Huang–Rhys factor is a lower bound. In our tests in GaN, this method's emission peaks were 0.15 to 0.9 eV too low.", "These further numbers aren't settled. At a charge of 0 the search for a trapped electron found one that is bound by 0.22 eV, but only 21% of it lies on its leading atom. The distortion that traps the electron costs 0.23 eV, so that its light would peak at 0.54 eV."]}, "run_times": {"this_property": ["Our DFT code, r²SCAN single point, 2 runs (8 atoms): 7 s (32 k-points) and 9 s (147 k-points) on 4 vCPUs (Intel Xeon 6975P-C).", "Our DFT code, r²SCAN single point with band energies, 3 runs (8 atoms): from 8 s (5×5×5 k-mesh, bands at 3 k-points) to 17 s (5×5×5 k-mesh, bands at 61 k-points) on 4 vCPUs, summing to 37 s.", "Our DFT code, HSE06 single point, 2 runs (8 atoms, 75 k-points): 43 to 45 s each on 16 vCPUs (AMD EPYC).", "Our DFT code, r²SCAN DFPT Γ-point phonons, permittivity and Born charges with their ground state (8 atoms, 147 k-points, 147-point k-mesh for the density and further k-points of its own for the field's response): 68 s on 16 vCPUs (AMD EPYC).", "pydefect, finite-size charge corrections, 15 runs: 2 to 3 s each on 4 vCPUs (AMD EPYC), summing to 39 s.", "Its runs, timed or not, include those on the perfect crystal, and any on an element, but not those behind its hull of competing phases."]}}